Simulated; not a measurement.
{"formula": "BaSrAuGeSi2", "space_group": "Fmmm", "property": "relaxed structure and formation energy", "method": {"name": "r²SCAN", "program": "our DFT code", "known_error": "On alloys and other crystals with few anions or none in our tests, it missed measured formation enthalpies by 0.05 eV per atom and volumes by 1.5% on average. Its competing phases and elements may have used any of our builds. Put on one zero, their energies agreed within 0.13 meV per atom in nine of ten, but about one magnetic run in fifty ended in another state."}, "notes": ["A learned potential took the relaxation's first steps, and DFT finished it. No distortion of lower symmetry was looked for, except any that an order of spins or orbitals brings, so the crystal may be unstable against one.", "The values with spin–orbit coupling rest on a further run, with no atom moved. All the others leave it out. In our tests on six compounds, our DFT code and VASP differed by 0.01 eV per atom on average in the coupling's effect on the formation energy.", "The hull is built from a list of measured and predicted phases of these elements, in the same method. Most of those were relaxed by a learned potential and then loosely by DFT, which in a few left the potential's cell as it was.", "In our tests the cohesive energies of 22 transition metals missed by 0.4 eV per atom on average, and a compound carries its elements' errors in proportion.", "The states at the Fermi level are averaged over about 0.1 eV.", "Our list of phases has no other structure of this formula, so none was compared."], "structure": {"cell": {"a": 8.54, "b": 9.741, "c": 14.719}, "sites": [["Ba", "8h", 0, 0.2459, 0], ["Sr", "8f", 0.25, 0.25, 0.25], ["Au", "8i", 0, 0, 0.3367], ["Ge", "8i", 0, 0, 0.1639], ["Si", "16n", 0.2489, 0, 0.0814]], "relaxed_in": "r²SCAN", "before_relaxation": {"source": "a calculated one from the Open Quantum Materials Database", "space_group": "Fmmm", "cell": {"a": 8.602, "b": 9.735, "c": 14.843}, "sites": [["Ba", "8h", 0, 0.2463, 0], ["Sr", "8f", 0.25, 0.25, 0.25], ["Au", "8i", 0, 0, 0.336], ["Ge", "8i", 0, 0, 0.1632], ["Si", "16n", 0.2492, 0, 0.081]]}}, "values": {"formation_energy_eV_per_atom": -0.682, "energy_above_hull_meV_per_atom": 17, "cohesive_energy_eV_per_atom": 4.09, "band_gap_eV": 0.0, "states_at_fermi_level_per_eV_per_atom": 0.13, "unenhanced_sommerfeld_coefficient_mJ_per_K2_per_mol_of_atoms": 0.3, "density_g_per_cm3": 5.98, "volume_Å3_per_atom": 25.51, "magnetic_order": "none", "formation_energy_with_spin_orbit_eV_per_atom": -0.693, "band_gap_with_spin_orbit_eV": 0.0, "states_at_fermi_level_with_spin_orbit_per_eV_per_atom": 0.13, "dimensions_of_bonding": 3, "is_polar": false, "nearest_neighbours_Å": {"Si–Si": 2.4, "Ge–Si": 2.45, "Au–Si": 2.46, "Ba–Ge": 3.4, "Sr–Si": 3.48}, "neighbours": {"Ba": "2 Ge at 3.40 Å, 8 Si (4 at 3.42 and 4 at 3.49 Å), 2 Au at 3.45 Å, 4 Sr at 4.25 Å and 2 Ba at 4.27 Å", "Sr": "4 Si at 3.48 Å, 4 Ge at 3.48 Å, 4 Au at 3.48 Å, 4 Ba at 4.25 Å and 2 Sr at 4.27 Å", "Au": "2 Si at 2.46 Å, 1 Ge at 2.54 Å, 2 Ba at 3.45 Å and 4 Sr at 3.48 Å", "Ge": "2 Si at 2.45 Å, 1 Au at 2.54 Å, 2 Ba at 3.40 Å and 4 Sr at 3.48 Å", "Si": "1 Si at 2.40 Å, 1 Ge at 2.45 Å, 1 Au at 2.46 Å, 4 Ba (2 at 3.42 and 2 at 3.49 Å) and 2 Sr at 3.48 Å"}, "lowest_mixture_of_other_formulas": [{"formula": "Sr2AuSi3", "space_group": "Fmmm", "share_of_atoms": 0.5, "formation_energy_eV_per_atom": -0.692, "structure_is_from": "OQMD"}, {"formula": "Ba2AuGe3", "space_group": "Fmmm", "share_of_atoms": 0.333, "formation_energy_eV_per_atom": -0.731, "structure_is_from": "OQMD"}, {"formula": "Ba2AuSi3", "space_group": "Fddd", "share_of_atoms": 0.167, "formation_energy_eV_per_atom": -0.658, "structure_is_by_analogy": true}], "energy_above_that_mixture_meV_per_atom": 17}, "notes_on_the_results": {"notes": ["The formation energy is relative to bcc Ba, fcc Sr (ferromagnetic in r²SCAN, unlike the real metal; the moments lower that metal by about 8 meV per Sr atom), fcc Au, diamond Ge and diamond Si.", "No moments survive from a start with parallel spins.", "Its electrons could fill whole bands, but these overlap the next by at least 0.87 eV."]}, "run_times": {"relaxation_and_ground_state": ["The learned potential PET-MAD, first guess at the structure, which DFT may not use (12 atoms): 9 s on 4 vCPUs (AMD EPYC).", "Our DFT code, r²SCAN single point, 3 runs (12 atoms): from 13 s (128 k-points, light settings) to 22 s (128 k-points, spin-polarised, light settings) on 4 vCPUs (AMD EPYC), summing to 52 s.", "Our DFT code, r²SCAN single point (12 atoms, 288 k-points): 10 s on 16 vCPUs (AMD EPYC).", "Our DFT code, r²SCAN relaxation (12 atoms, 147 k-points, 5 steps): 12 s on 16 vCPUs (AMD EPYC).", "Our DFT code, r²SCAN single point with band energies (12 atoms, 144 k-points, bands at 137 k-points): 18 s on 16 vCPUs (AMD EPYC).", "Our DFT code, r²SCAN single point with density of states (12 atoms, 75 k-points, 600-point k-mesh for the density of states): 14 s on 16 vCPUs (AMD EPYC).", "Our DFT code, r²SCAN+SOC single point with density of states (12 atoms, 75 k-points, 600-point k-mesh for the density of states): 28 s on 16 vCPUs (AMD EPYC).", "Together these used 26 vCPU-minutes."]}}